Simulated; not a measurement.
{"formula": "CsRbCuAs", "space_group": "Ama2", "property": "relaxed structure and formation energy", "method": {"name": "r²SCAN+rVV10", "program": "dft"}, "notes": ["A learned potential took the relaxation's first steps, and DFT finished it. No distortion of lower symmetry was looked for, except any that an order of spins or orbitals brings, so the crystal may be unstable against one.", "The hull is built from a list of measured and predicted phases of these elements, in the same method. Most of those were relaxed by a learned potential and then loosely by DFT, which in a few left the potential's cell as it was.", "In our tests the cohesive energies of 22 transition metals missed by 0.4 eV per atom on average, and a compound carries its elements' errors in proportion.", "The formation energy is relative to bcc Cs, bcc Rb, fcc Cu and grey As.", "The gap in r²SCAN+rVV10 is typically 20 to 30% too narrow, by our tests."], "values": {"formation_energy_eV_per_atom": -0.423, "energy_above_hull_meV_per_atom": 12, "cohesive_energy_eV_per_atom": 2.62, "band_gap_eV": 1.4, "gap_is_direct": true, "least_direct_gap_eV": 1.4, "density_g_per_cm3": 4.61, "volume_Å3_per_atom": 32.12, "magnetic_order": "none", "dimensions_of_bonding": 3, "is_polar": true, "nearest_neighbours_Å": {"Cu–As": 2.32, "Rb–Cu": 3.52, "Cs–Cu": 3.58}, "neighbours": {"Cs": "4 Cu (2 at 3.58 and 2 at 4.05 Å), 5 Rb at 3.61 to 4.21 Å, 4 As (1 at 3.67, 1 at 3.71 and 2 at 3.72 Å) and 2 Cs at 3.90 Å", "Rb": "4 Cu (2 at 3.52 and 2 at 4.15 Å), 5 Cs at 3.61 to 4.21 Å, 4 As (1 at 3.62 and 3 at 3.74 Å) and 2 Rb at 3.91 Å", "Cu": "2 As at 2.32 Å (176° apart), 2 Cu at 3.13 Å, 4 Rb (2 at 3.52 and 2 at 4.15 Å) and 4 Cs (2 at 3.58 and 2 at 4.05 Å)", "As": "2 Cu at 2.32 Å (85° apart), 4 Rb (1 at 3.62 and 3 at 3.74 Å) and 4 Cs (1 at 3.67, 1 at 3.71 and 2 at 3.72 Å)"}, "lowest_mixture_of_other_formulas": [{"formula": "Cs2CuAs", "space_group": "Cmcm", "share_of_atoms": 0.5, "formation_energy_eV_per_atom": -0.447, "structure_is_by_analogy": true}, {"formula": "Rb2CuAs", "space_group": "Cmcm", "share_of_atoms": 0.5, "formation_energy_eV_per_atom": -0.414, "structure_is_by_analogy": true}], "energy_above_that_mixture_meV_per_atom": 8}, "structure": {"cell": {"a": 6.253, "b": 7.598, "c": 10.819}, "sites": [["Cs", "4b", 0.25, 0.1535, 0], ["Rb", "4b", 0.25, 0.1544, 0.3341], ["Cu", "4a", 0, 0, 0.672], ["As", "4b", 0.25, 0.2249, 0.6649]], "relaxed_in": "r²SCAN+rVV10", "before_relaxation": {"source": "a calculated one from the Open Quantum Materials Database", "space_group": "Ama2", "cell": {"a": 6.49, "b": 7.667, "c": 11.023}, "sites": [["Cs", "4b", 0.25, 0.1571, 0], ["Rb", "4b", 0.25, 0.1593, 0.3336], ["Cu", "4a", 0, 0, 0.6697], ["As", "4b", 0.25, 0.2225, 0.6632]]}}, "notes_on_the_results": {"notes": ["The crystal lies 12 meV per atom above another structure of this formula, one from OQMD in space group P2_1/m. That structure has a formation energy of −0.434 eV per atom and 31.8 Å³ per atom, and is listed with 8 atoms in its primitive cell. On its own mesh of k-points, that structure's gap is 1.1 eV in r²SCAN+rVV10.", "No moments survive from a start with parallel spins.", "The band gap is direct, at Γ."], "on_the_method": {"known_error": "On compounds with a large volume per atom in our tests, it missed measured formation enthalpies by 0.06 eV per atom and volumes by 1.7% on average. Its competing phases and elements may have used any of our builds. Put on one zero, their energies agreed within 0.13 meV per atom in nine of ten, but about one magnetic run in fifty ended in another state."}}, "run_times": {"relaxation_and_ground_state": ["The learned potential PET-MAD, first guess at the structure, which DFT may not use (8 atoms): 16 s on 4 vCPUs (Intel Xeon).", "r²SCAN+rVV10 single point, 2 runs (8 atoms): 23 s (150 k-points) and 24 s (36 k-points, spin-polarised) on 4 vCPUs (Intel Xeon).", "r²SCAN+rVV10 relaxation (8 atoms, 36 k-points, 5 steps): 29 s on 4 vCPUs (Intel Xeon).", "r²SCAN+rVV10 single point with band energies, 2 runs (8 atoms, 36 k-points): 23 s (bands at 30 k-points) and 28 s (bands at 56 k-points) on 4 vCPUs (Intel Xeon).", "Together these used 9.5 vCPU-minutes."]}}